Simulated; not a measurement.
{"formula": "Mo3Ga", "space_group": "Pm-3n", "property": "relaxed structure and ground state", "method": {"name": "PBE", "program": "VASP 6.6.1", "in_general": "The crystal is relaxed with density functional theory in VASP, a plane-wave PAW code, using PBE, a GGA functional, with spin. DFT starts from a learned potential's guess (PET-MAD or PET-OMat) where that lies near the starting structure, and from the starting structure too where the guess goes far. A few collinear magnetic orders are tried wherever a moment survives, and the relaxation keeps the starting symmetry unless such an order lowers it. All this is at 0 K, for perfectly ordered crystals, without zero-point energy, spin–orbit coupling, a Hubbard U or long-range dispersion forces. VASP gives the energies, forces and stresses, and our own optimiser moves the atoms and the cell, with the stress corrected for the finite cutoff."}, "values": {"volume_Å3_per_atom": 15.31, "density_g_per_cm3": 9.7, "formation_energy_eV_per_atom": -0.159, "band_gap_eV": 0.0, "magnetic_order": "none"}, "structure": {"cell": {"a": 4.966}, "sites": [["Mo", "6c", 0.25, 0, 0.5], ["Ga", "2a", 0, 0, 0]], "relaxed_in": "PBE", "starting_structure": "a measured one from the Crystallography Open Database", "before_relaxation": {"space_group": "Pm-3n", "cell": {"a": 4.945}, "sites": [["Mo", "6c", 0.25, 0, 0.5], ["Ga", "2a", 0, 0, 0]]}}, "measured": ["Measured at 300 K: a = 4.945 Å (Routledge et al., Chemistry of Materials, 2021; COD 4003990). The relaxed volume is 1.3% larger."], "notes_on_the_results": {"notes": ["Relaxed Mo₃Ga: space group Pm-3n, 8 atoms in the primitive cell, 15.31 Å³ per atom, 9.70 g/cm³", "Neighbours: Mo has 10 Mo (2 at 2.48 and 8 at 3.04 Å) and 4 Ga at 2.78 Å. Ga has 12 Mo at 2.78 Å [icosahedron].", "Formation energy: −0.159 eV per atom, from bcc Mo (space group Im-3m) and α-Ga (space group Cmce).", "Magnetism: no moments. No lower state came from starting with parallel spins.", "Band gap (PBE): none, so it is a metal. The density of states at the Fermi level, averaged over about 0.1 eV, is 0.48 per eV per atom."]}, "run_times": {"this_calculation": ["VASP, PBE single point, 4 runs (8 atoms): from 26 s (54 k-points, spin-polarised, light settings) to 51 s (256 k-points, spin-polarised, light settings) on 16 vCPUs, summing to 2.5 min.", "The learned potential PET-OMat, finite-difference Hessian to precondition DFT's relaxation (8 atoms): 8 s on 4 vCPUs (Intel Xeon).", "VASP, PBE relaxation (8 atoms, 256 k-points, 3 steps): 70 s on 16 vCPUs (AMD EPYC).", "VASP, PBE single point with band energies (8 atoms, 500 k-points, bands at 44 k-points): 68 s on 16 vCPUs (AMD EPYC).", "Together these used 78 vCPU-minutes."]}}